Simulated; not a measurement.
{"formula": "C4H12N2O8SeU", "space_group": "C2/m", "property": "refractive index and optical absorption", "method": {"name": "r²SCAN with spin–orbit coupling, by independent particles, with the shift that would give HSE06's gap without the coupling, and without excitons, local fields or phonons", "program": "dft", "known_error": "In our tests it missed 15 measured gaps of compounds of Tl, Pb or Bi by 0.4 eV on average, mostly too low, and eight refractive indices were 4% too high."}, "notes": ["Each transition is smeared by 0.1 eV, which limits how well an onset is placed.", "The nitrate ion also absorbs light near 4.1 eV, by an excitation within the ion, which a band gap leaves out (in water at 303 nm: Holliman et al., 2017, Sci. Rep. 7, 11105).", "The onsets share the error of HSE06's gap.", "The remaining notes are on the crystal's structure and ground state.", "The gap in r²SCAN+rVV10 is typically 20 to 30% too narrow, by our tests.", "With spin–orbit coupling a gap in r²SCAN+rVV10 is usually too narrow, so it needn't be nearer the real one than the gap without."], "values": {"refractive_index_at_long_wavelengths": 1.65, "electronic_permittivity": 2.74, "refractive_index_at_589_nm": 1.68, "refractive_index_at_589_nm_by_polarisation": {"at 28° from c": 1.63, "along b": 1.7, "at 34° from a": 1.7}, "birefringence_at_long_wavelengths": 0.057, "birefringence_at_589_nm": 0.069, "abbe_number": 37, "onset_of_direct_absorption_at_1_per_μm_eV": 4.19, "onset_above_band_gap_eV": 0.11, "onset_of_direct_absorption_at_10_per_μm_eV": 4.62, "direct_absorption_at_589_nm_per_μm": 0, "efficiency_of_an_ideal_solar_cell_0.5_μm_thick_by_direct_absorption_percent": 0.0}, "structure": {"cell": {"a": 21.417, "b": 7.088, "c": 7.839, "beta": 95.9}, "sites": [["N", "4i", 0.0158, 0, 0.1994], ["N", "4i", 0.3839, 0, 0.1835], ["H", "4i", 0.3987, 0, 0.9206], ["H", "4i", 0.392, 0, 0.4549], ["H", "8j", 0.0481, 0.3735, 0.6402], ["H", "8j", 0.0449, 0.3731, 0.9406], ["H", "8j", 0.1264, 0.204, 0.82], ["H", "8j", 0.1837, 0.3293, 0.9568], ["H", "8j", 0.1871, 0.3326, 0.7294], ["U", "4i", 0.1514, 0, 0.3248], ["C", "4i", 0.4265, 0, 0.0448], ["C", "4i", 0.4229, 0, 0.3531], ["C", "8j", 0.1565, 0.3277, 0.8316], ["O", "4i", 0.04, 0, 0.8508], ["O", "4i", 0.1263, 0, 0.5353], ["O", "4i", 0.1771, 0, 0.1149], ["O", "4i", 0.2533, 0, 0.4483], ["O", "8j", 0.0466, 0.1522, 0.2268], ["O", "8j", 0.167, 0.3194, 0.3348], ["Se", "4i", 0.2815, 0, 0.6597]], "relaxed_in": "r²SCAN+rVV10", "starting_structure": "a measured one from the Crystallography Open Database"}, "ground_state": {"method": "r²SCAN+rVV10", "program": "dft", "energy_above_hull_meV_per_atom": 354, "magnetic_order": "none"}, "notes_on_the_results": {"notes": ["Every transition is moved up by 1.72 eV, which without the coupling would make the least direct gap 4.41 eV, as in HSE06. The coupling narrows r²SCAN's least direct gap by 0.31 eV, to 2.38 eV, which the shift makes 4.10 eV. It narrows r²SCAN's band gap by 0.33 eV, and the same change turns the 4.40 eV in HSE06 into 4.08 eV.", "Some polarisation reaches 1 per μm at 4.10 eV, and at 5.74 eV all of them do, a spread of 1.64 eV. The first polarisation lies along b and the last at 16° from c, 90° apart.", "Up to 11 eV, the mean ε₂, smoothed by 0.1 eV, has peaks of 0.73 at 4.7 eV, 0.73 at 5.8 eV, 2.8 at 7.5 eV and 2.0 at 9.4 eV.", "Without the coupling, by the same functional and shift, absorption would reach 1 per μm at 4.45 eV, which is 0.05 eV above its band gap of 4.40 eV; the spread between polarisations would be 1.46 eV; the index at 589 nm would be 1.68; the Abbe number would be 37.4; a film's efficiency would be 0.0%.", "Local fields would lower the index and the absorption most for light polarised perpendicular to its chains. With an empty 5f shell, the real absorption can begin far under HSE06's gap. UO₃'s begins about 1 eV under it (Wei et al., Chem. Sci. 16, 6744, 2025), and uranyl salts absorb from 2.5 eV (Skrodzki et al., Sci. Rep. 8, 11629, 2018), though our HSE06 gives UO₂F₂ a gap of 5.0 eV. r²SCAN misplaces the f levels of uranium, so the transitions from or to them are unreliable.", "A uranyl group also absorbs light from about 2.5 eV (Skrodzki et al., 2018, Sci. Rep. 8, 11629), by an excitation within the group, which a band gap leaves out.", "The remaining notes are on the crystal's structure and ground state.", "Its volume ends 6% smaller and its cell's c ends 6% shorter than in the measured structure from which it began. The calculation leaves out thermal and zero-point expansion."]}, "run_times": {"this_property": ["r²SCAN single point, 2 runs (56 atoms): 8 s (15 k-points) and 15 s (72 k-points) on 16 vCPUs.", "r²SCAN single point with band energies, 2 runs (56 atoms, 15 k-points): 15 s (bands at 49 k-points) and 25 s (bands at 21 k-points) on 16 vCPUs.", "HSE06 single point with band energies (56 atoms, 15 k-points, bands at 5 k-points): 4.7 min on 16 vCPUs (AMD EPYC).", "r²SCAN+SOC single point with band energies (56 atoms, 15 k-points, with a search for the band edges over many further k-points): 23 s on 16 vCPUs (Intel Xeon).", "r²SCAN+SOC single point with independent-particle optics (56 atoms, 36 k-points, 288-point k-mesh for the optics, 328 empty bands): 68 min on 32 vCPUs (Intel Xeon).", "r²SCAN single point with independent-particle optics, 2 runs (56 atoms, 280 bands): 41 s (32 k-points, 16-point k-mesh for the optics, k·p interpolation between the k-points) and 59 s (36 k-points, 288-point k-mesh for the optics) on 16 vCPUs (AMD EPYC).", "Together these used 38 vCPU-hours."]}}